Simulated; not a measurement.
{"formula": "CaZrS3", "space_group": "Pnma", "property": "point defect", "of": {"defect": "Zr vacancy"}, "method": {"name": "r²SCAN supercell at one k-point, searched from several starting structures in PBEsol, corrected for its size, and set against HSE06's band edges", "program": "VASP 6.6.1, with our DFT code for the band edges and the permittivity, and pydefect 0.10.1 for the correction"}, "notes": ["Charges from +4 to −4 were calculated, in a supercell of 60 atoms whose images lie 9.6 Å apart. There, at one mean-value k-point, away from Γ, VASP relaxed 69 defect structures with PBEsol, and then, with r²SCAN, the best at each charge that the defect held. A relaxation stops, often at its first step in the second functional, once it is predicted to gain under 4 meV more in the first or 8 meV in the second, and that gain is counted. One that runs out of steps may have up to 50 meV left. The size correction (after Kumagai and Oba) uses a static permittivity of 45 to 46 by axis.", "At a charge of −2 or above, the vacancy's holes can bond the anions around it in many ways. So further starting structures brought those anions together, or moved one towards the empty site. The most promising new structures, if any, were also relaxed in r²SCAN, and count where it finds them clearly lower. A still lower one isn't ruled out.", "The remaining notes are on the crystal's structure and ground state.", "The gap in r²SCAN is typically 20 to 30% too narrow, by our tests."], "caution": "Some of these results are doubtful; see the notes after them.", "values": {"host_band_gap_eV": 2.03, "stable_charges": [4, 2, 0, -4], "transition_levels": [{"charges": "+4/+2", "above_valence_band_eV": 0.38, "below_conduction_band_eV": 1.65}, {"charges": "+2/0", "above_valence_band_eV": 0.59, "below_conduction_band_eV": 1.44}, {"charges": "0/-4", "above_valence_band_eV": 1.11, "below_conduction_band_eV": 0.91}], "formation_energy_with_fermi_level_at_valence_band_top_eV": {"+4": 0.85, "+3": 1.45, "+2": 1.62, "+1": 2.49, "0": 2.8, "-1": 4.49, "-2": 5.7, "-4": 7.26}, "formation_energy_with_fermi_level_in_mid_gap_eV": 2.8, "growth_for_these_energies": {"favours_the_defect": "most", "chemical_potentials_from_elements_at_0_K_eV": {"Zr": -4.79}, "in_equilibrium_with": ["the phases into which the crystal would decompose, in its place", "solid ZrS₂ from the Materials Project", "solid ZrS₃ from the Materials Project"]}, "opposite_growth": {"chemical_potentials_from_elements_at_0_K_eV": {"Zr": -2.65}, "in_equilibrium_with": ["the phases into which the crystal would decompose, in its place", "solid ZrS₂ from the Materials Project", "solid Ca₆ZrS₈ from our own calculations", "solid CaZr₄S₈ (structure by analogy)"], "adds_to_formation_energy_eV": 2.14}, "capture_of_a_carrier": {"charge_before": 2, "captures": "electron", "zero_phonon_line_eV": 1.16, "relaxation_energy_eV": 1.23, "mean_phonon_energy_meV": null, "huang_rhys_factor": null, "classical_barrier_to_nonradiative_capture_eV": null, "emission_peak_if_radiative_eV": null, "emission_width_at_300_K_eV": null}}, "structure": {"cell": {"a": 7.056, "b": 9.623, "c": 6.556}, "sites": [["Ca", "4c", 0.0921, 0.25, 0.4671], ["Zr", "4a", 0, 0, 0], ["S", "4c", 0.4648, 0.25, 0.6253], ["S", "8d", 0.1904, 0.5635, 0.683]], "relaxed_in": "r²SCAN", "starting_structure": "a calculated one from the Materials Project"}, "ground_state": {"method": "r²SCAN", "program": "our DFT code", "energy_above_hull_meV_per_atom": 29, "magnetic_order": "none"}, "notes_on_the_results": {"notes": ["Aligned by the mean electrostatic potential, HSE06's valence-band top lies 0.33 eV below r²SCAN's, and its conduction-band bottom 0.15 eV above r²SCAN's, whose gap is 1.55 eV with the supercell's settings. Unless it is said below, a deep level stays put while those edges move, so its depth changes by that edge's shift.", "The level (+4/+2) takes more than one electron at once (negative U), and there the charge +3 lies 0.21 eV higher. The level (+2/0) takes more than one electron at once (negative U), and there the charge +1 lies 0.28 eV higher. The level (0/−4) takes more than one electron at once (negative U), and there the charge −1 lies 0.58 eV higher, −2 lies 0.67 eV higher and −3 lies 0.35 eV higher with its hole self-trapped (and its self-interaction taken out).", "At a charge of −4, its 6 nearest S (at first 2.56 Å away) move about 0.1 Å outwards. At a charge of 0, one S atom nearby moves 2.1 Å, and then has 2 S at 2.08 Å. At a charge of +2, one S atom nearby moves 3.1 Å, into the empty site, and then has 3 S at 2.07 to 2.14 Å. At a charge of +4, one S atom nearby moves 2.4 Å, into the empty site, and then has 2 S at 2.07 Å, while one other S atom moves 1.4 Å, and 6 atoms have between them formed 4 S–S bonds of 2.06 to 2.10 Å.", "At a charge of −2 it or the atoms near it can rearrange, but the best such structure that was found misses being stable by 0.67 eV where it comes nearest: one S atom nearby moves 3.3 Å, into the empty site, and then has 1 S at 2.05 Å.", "These energies put the crystal 29 meV per atom above its competing phases of other formulas, which is within the functional's error, so it is taken as level with them, which narrows the chemical potentials' range or fixes them.", "At a charge of +2 the defect can capture an electron from the conduction-band bottom, which frees 1.16 eV. The atoms then rearrange, by 23.9 amu^½ Å in mass-weighted distance, and give 1.23 eV to phonons, which is more than that, so it gives off no light. Of that relaxation, 0.15 eV is the correction for the cell's size, mostly for the ions' polarisation beyond it. The motion and its forces are only those within the cell. An atom moves by 1.5 Å or more, so that distance is too long if a like site lies nearer. By the forces that set off that motion, the phonons' mean energy is 13 meV, and so the Huang–Rhys factor is 93. The two states' parabolas cross 0.00 eV up, which is the classical barrier to capture without light. Any error in HSE06's gap passes into these energies. This capture is at the level (+2/+1), 0.87 eV above the valence-band top and 1.16 eV below the conduction-band bottom. That isn't among the levels above, since the state at a charge of +1 misses being stable by 0.28 eV where it comes nearest. In that state, with one unpaired electron and 71% of the atoms' spin on four S, one S atom nearby moves 2.1 Å, and then has 2 S at 2.04 Å. One pair of parabolas doesn't describe so long a move, so the phonons' energy, the Huang–Rhys factor and the barrier can't be trusted. In our tests in GaN, this method's emission peaks were 0.15 to 0.9 eV too low.", "With the Fermi level at the valence-band top, the formation energy is 6.50 eV at a charge of −3. By these runs that charge is never stable.", "With the Fermi level less than 0.21 eV below the conduction-band bottom its energy is below zero, so it would form until it had pushed the Fermi level back.", "The size correction reaches 1.6 eV, so the energy at a charge of −4 is less sure. At a charge of +2 it has in effect become S on Zr's site beside a vacancy of S. No barrier to that change was calculated, so a plain vacancy may persist, with other levels. Only the nearest neighbours are listed, so longer bonds may be left out."], "on_the_method": {"known_error": "This sort of defect wasn't checked systematically, but donors' levels deeper than 0.1 eV were 0.4 eV from measured ones on average, and anion vacancies' 0.6 eV; formation energies were 0.5 eV off for Schottky and Frenkel pairs, nearly all in halides, and a like calculation of neutral oxygen vacancies was 0.8 eV off."}}, "run_times": {"this_property": ["Our DFT code, r²SCAN single point (20 atoms, 24 k-points): 12 s on 4 vCPUs (AMD EPYC).", "Our DFT code, HSE06 single point with band energies (20 atoms, 24 k-points, bands at 5 k-points): 3.0 min on 16 vCPUs (AMD EPYC).", "Our DFT code, r²SCAN single point with band energies (20 atoms, 54 k-points, bands at 4 k-points): 20 s on 4 vCPUs (AMD EPYC).", "Our DFT code, r²SCAN DFPT Γ-point phonons, permittivity and Born charges with their ground state (20 atoms, 36 k-points, 210-point k-mesh for the density and further k-points of its own for the field's response): 2.6 min on 16 vCPUs (AMD EPYC).", "pydefect, finite-size charge corrections, 73 runs: 2 to 4 s each on 4 vCPUs, summing to 2.6 min.", "Its runs, timed or not, include those on the perfect crystal, and any on an element, but not those behind its hull of competing phases."]}}